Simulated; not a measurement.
{"stack_from_the_bottom_up": "Ag(111) | W(110)", "subject": "The electrical resistance and the adhesion of a clean, sharp join of two conductors, as at the floor of a via in a chip's wiring.", "series": ["Sharp joins with Ag(111) (what changes is the other conductor, and with it the match of the lattices)", "Sharp joins with W(110) (what changes is the other conductor, and with it the match of the lattices)"], "method": {"structure": "Plane-wave PAW r²SCAN in our DFT code, at 0 K, with a smooth cutoff centred on 450 eV and no spin–orbit coupling. The slab has 145 atoms and 104 Å², with vacuum beyond it and a dipole correction. Its crystals share one plane lattice, at which each bulk was relaxed along the normal. Each lead's outer planes keep that bulk's spacing, and the upper ones move as one block. The rest was relaxed with 8 k-points in the plane and 0.2 eV of Gaussian smearing, without spin.", "search": "The learned potentials PET-MAD-XS and PET-MAD proposed forms, in 360 relaxations and short anneals. Those varied each crystal's translation and twin, and the number of each lead's atoms at its face (by whole formula units), which come from or go to its bulk. 2 of 2 independent searches ended within 0.01 J/m² of PET-MAD's lowest. r²SCAN relaxed 4 forms, and the lowest that kept both leads' crystals whole is given. The faces, their terminations and orientation, and the repeat were chosen, and not searched. The interfaces were kept sharp, so mixing and reaction weren't tried.", "resistance": "Landauer transmission at zero bias between two semi-infinite perfect crystals, from plane-wave PAW DFT in our DFT code, in r²SCAN, PBEsol, LAK (the meta-GGA of Lebeda, Aschebrock and Kümmel) and PBEsol+SOC (with spin–orbit coupling), all on one structure. The junction's potential comes from a slab of 276 atoms, with about 15 Å or more of each crystal, k-points that span 38 Å or more, a Gaussian smearing of 0.1 eV and no search for lower electronic states. Each crystal's potential comes from a bulk run of its own. The plane waves fade out smoothly around 420 eV in r²SCAN, 330 eV in PBEsol, 570 eV in LAK and 330 eV in PBEsol+SOC. The conductance per area, G, is averaged over the electrons' energies at 300 K, with the atoms at rest, and is summed over 50 inequivalent k-points in r²SCAN, on a fixed mesh of 12×8. With G₁ and G₂ the perfect crystals' ballistic conductances, the specific resistance is 1/G − (1/G₁ + 1/G₂)/2, a formula that takes the arriving electrons' directions to be randomised. 1 fΩ m² is 10⁻¹⁵ Ω m².", "adhesion": "The work of adhesion parts two materials. A bare lead is left with a perfect, pure face, for which any atoms come from or go to its bulk. Each half keeps the stack's plane lattice, and was shaken and relaxed by r²SCAN, with no search for reconstructions. The energies are single points with 18 k-points and 0.15 eV of smearing, extrapolated to none, each with a search for lower electronic states, which tries other magnetic orders in r²SCAN only. PBEsol and RPBE use r²SCAN's structures, scaled evenly to their own mean volume of the two leads."}, "checks_and_errors": {"resistance": "This method missed its lab check. On sharp joins of 27 pairs of elemental metals, the main method differed from the resistances measured in cold, mostly sputtered multilayers by a factor of 1.8 on average, with 16 too high, and several off by over threefold. A magnet counted by a quarter of the sum of its two spins' resistances. Without the 4 pairs that mix most in those samples the mean factor was 1.6. Where two pairs' measurements differ by over 75%, it ordered them rightly 83% of the time. Through a layer of h-BN it was many orders of magnitude under the one measurement, whose transferred sheet may not have been in clean contact. We found no usable measurement for a conducting liner, a residue or a compound's join. As a second code, SIESTA with TBtrans repeated 88 of our smaller junctions in PBEsol, on the same structures and by the same formula. Of those, 53 had a liner or residue, and 81 were drawn at random. It gave no result on 2 more. It hadn't finished 2 more. Our DFT code's whole resistance differed from SIESTA's by a median 1.9%, and by at most 17%.", "adhesion": "Works of adhesion missed our lab check, on 12 similar pairs, nearly all with Cu. Clean cells at 0 K differed from the measurements, most of which were made hot, by 99% of their size on average (10 too high).", "our_tests_of_these_stacks": "In 12 stacks, longer leads with refined k-points moved the resistance by under 4%, but by 9% through graphene. In eight, denser k-points moved the work by under 1%. Relaxing 4 Å more of each lead moved the work by up to 3%, and the resistance by up to 4% in six joins and by 5, 9 and 21% through three crystalline films. In 12 joins drawn at random, a search of twice the effort from another seed found a form over 0.01 J/m² lower once, by 0.02 J/m². Another orientation can change both values far more.", "limits": "A real join is often rough, mixed or contaminated. A small repeat has no widely spaced misfit dislocations, and fixes the crystals' orientation and strain."}, "layers_in_r²SCAN": {"lower Ag": {"crystal": "fcc", "surface_cells": 14, "principal_strains_in_the_plane_percent": [1.6, 0.5], "strain_along_the_normal_percent": -1.0}, "upper W": {"crystal": "bcc", "surface_cells": 15, "principal_strains_in_the_plane_percent": [-0.5, -1.5], "strain_along_the_normal_percent": 0.8, "least_angle_between_its_closest_rows_and_those_of_the_crystal_below_deg": 0}, "atoms_added_to_the_lower_and_the_upper_lead's_perfect_face": [0, 0]}, "resistance": {"by_method": {"r²SCAN": {"specific_resistance_fOhm_m2": 3.43, "conductance_per_fOhm_m2": 0.2165, "perfect_crystal's_ballistic_conductance_per_fOhm_m2": {"lower Ag": 0.867, "upper W": 0.822}, "percent_of_channels_reflected": {"lower Ag": 75.0, "upper W": 73.7}, "percent_that_must_reflect_for_want_of_a_channel_at_the_same_wavevector_of_this_cell": {"lower Ag": 18.0, "upper W": 13.0}, "change_in_the_resistance_on_every_other_k_point_percent": 0.8}, "PBEsol": {"specific_resistance_fOhm_m2": 3.17, "conductance_per_fOhm_m2": 0.232, "perfect_crystal's_ballistic_conductance_per_fOhm_m2": {"lower Ag": 0.862, "upper W": 0.899}, "percent_of_channels_reflected": {"lower Ag": 73.1, "upper W": 74.2}, "percent_that_must_reflect_for_want_of_a_channel_at_the_same_wavevector_of_this_cell": {"lower Ag": 12.0, "upper W": 16.0}, "change_in_the_resistance_on_every_other_k_point_percent": 3.5}, "LAK": {"specific_resistance_fOhm_m2": 4.19, "conductance_per_fOhm_m2": 0.1831, "perfect_crystal's_ballistic_conductance_per_fOhm_m2": {"lower Ag": 0.87, "upper W": 0.721}, "percent_of_channels_reflected": {"lower Ag": 78.9, "upper W": 74.6}, "percent_that_must_reflect_for_want_of_a_channel_at_the_same_wavevector_of_this_cell": {"lower Ag": 24.0, "upper W": 8.0}, "program's_estimate_of_the_k_sum's_error_in_the_conductance_percent": 0.8}, "PBEsol+SOC": {"specific_resistance_fOhm_m2": 3.41, "conductance_per_fOhm_m2": 0.2148, "perfect_crystal's_ballistic_conductance_per_fOhm_m2": {"lower Ag": 0.861, "upper W": 0.755}, "percent_of_channels_reflected": {"lower Ag": 75.1, "upper W": 71.5}, "percent_that_must_reflect_for_want_of_a_channel_at_the_same_wavevector_of_this_cell": {"lower Ag": 21.0, "upper W": 10.0}, "change_in_the_resistance_on_every_other_k_point_percent": 0.1}}, "range_across_methods_as_percent_of_their_mean": 28.7, "what_it_adds_to_a_via_of_10_by_10_nm_in_r²SCAN_ohm": 34.3, "specific_resistance_if_the_join_scattered_every_electron_at_random_from_r²SCAN's_leads_fOhm_m2": 1.19}, "adhesion": {"lower Ag | upper W": {"work_of_adhesion_J_m2": {"r²SCAN": 2.66, "PBEsol": 2.98, "RPBE": 2.06}, "work_functions_of_the_parted_faces_in_r²SCAN_eV": {"lower half": 4.37, "upper half": 4.89}}}, "other_low_forms": [{"r²SCAN_energy_over_the_given_form_J_m2": 0.011, "r²SCAN_specific_resistance_fOhm_m2": 3.52}], "with_copper_for_comparison": {"Ag(111) | Cu(111)": {"specific_resistance_fOhm_m2": {"r²SCAN": 0.248, "PBEsol": 0.238, "LAK": 0.262}, "work_of_adhesion_J_m2": {"r²SCAN": 2.04, "PBEsol": 2.21, "RPBE": 1.32}}, "Cu(111) | W(110)": {"specific_resistance_fOhm_m2": {"r²SCAN": 3.02, "PBEsol": 2.52, "LAK": 4.1, "PBEsol+SOC": 2.96}, "work_of_adhesion_J_m2": {"r²SCAN": 3.84, "PBEsol": 4.06, "RPBE": 3.1}}}, "bonds_and_charges_in_r²SCAN": {"lower Ag | upper W": {"spacing_of_the_two_first_layers_A": 2.44, "their_ranges_of_heights_A": [0.12, 0.02], "pairs_of_the_two_materials": {"Ag-W": {"shortest_A": 2.83, "within_3.48_A": {"per_nm2": 42.2, "mean_A": 2.99}}}, "atoms_at_the_interface": {"lower Ag": {"Ag": {"atoms": 14, "mean_bader_charge_e": -0.12}}, "upper W": {"W": {"atoms": 15, "mean_bader_charge_e": 0.08}}}}, "the leads' deeper relaxed planes": {"lower Ag": {"Ag": {"atoms": 28, "mean_bader_charge_e": 0.0}}, "upper W": {"W": {"atoms": 30, "mean_bader_charge_e": 0.02}}}, "net_bader_charge_e_per_nm2": {"lower Ag": -1.8, "upper W": 1.8}}, "structure": {"about": "The relaxed slab. Its first 28 atoms and its next 30 are perfect crystal, which the lower and the upper lead continue.", "cell_A": [[7.7212, 0.0, 0.0], [0.0, 13.512, 0.0], [0.0, 0.0, 34.0]], "atoms_A": [["Ag", 5.565, 6.391, 8.847], ["Ag", 6.116, 9.287, 8.847], ["Ag", 6.668, 12.182, 8.847], ["Ag", 7.219, 1.566, 8.847], ["Ag", 0.05, 4.461, 8.847], ["Ag", 0.601, 7.357, 8.847], ["Ag", 1.153, 10.252, 8.847], ["Ag", 1.704, 13.147, 8.847], ["Ag", 2.256, 2.531, 8.847], ["Ag", 2.807, 5.426, 8.847], ["Ag", 3.359, 8.322, 8.847], ["Ag", 3.91, 11.217, 8.847], ["Ag", 4.462, 0.601, 8.847], ["Ag", 5.013, 3.496, 8.847], ["Ag", 5.026, 7.989, 6.5], ["Ag", 5.577, 10.885, 6.5], ["Ag", 6.129, 0.268, 6.5], ["Ag", 6.68, 3.164, 6.5], ["Ag", 7.232, 6.059, 6.5], ["Ag", 0.062, 8.954, 6.5], ["Ag", 0.613, 11.85, 6.5], ["Ag", 1.165, 1.233, 6.5], ["Ag", 1.716, 4.129, 6.5], ["Ag", 2.268, 7.024, 6.5], ["Ag", 2.819, 9.92, 6.5], ["Ag", 3.371, 12.815, 6.5], ["Ag", 3.922, 2.198, 6.5], ["Ag", 4.474, 5.094, 6.5], ["W", 2.851, 0.078, 25.053], ["W", 5.425, 0.979, 25.053], ["W", 0.277, 1.88, 25.053], ["W", 2.851, 2.781, 25.053], ["W", 5.425, 3.682, 25.053], ["W", 0.277, 4.582, 25.053], ["W", 2.851, 5.483, 25.053], ["W", 5.425, 6.384, 25.053], ["W", 0.277, 7.285, 25.053], ["W", 2.851, 8.186, 25.053], ["W", 5.425, 9.086, 25.053], ["W", 0.277, 9.987, 25.053], ["W", 2.851, 10.888, 25.053], ["W", 5.425, 11.789, 25.053], ["W", 0.277, 12.69, 25.053], ["W", 1.564, 0.979, 27.313], ["W", 4.138, 1.88, 27.313], ["W", 6.712, 2.781, 27.313], ["W", 1.564, 3.682, 27.313], ["W", 4.138, 4.582, 27.313], ["W", 6.712, 5.483, 27.313], ["W", 1.564, 6.384, 27.313], ["W", 4.138, 7.285, 27.313], ["W", 6.712, 8.186, 27.313], ["W", 1.564, 9.086, 27.313], ["W", 4.138, 9.987, 27.313], ["W", 6.712, 10.888, 27.313], ["W", 1.564, 11.789, 27.313], ["W", 4.138, 12.69, 27.313], ["W", 6.712, 0.078, 27.313], ["Ag", 7.395, 1.573, 15.868], ["Ag", 0.132, 4.476, 15.922], ["Ag", 0.454, 7.425, 15.923], ["Ag", 0.927, 10.317, 15.868], ["Ag", 1.743, 13.18, 15.804], ["Ag", 2.435, 2.529, 15.896], ["Ag", 2.815, 5.46, 15.926], ["Ag", 3.151, 8.399, 15.915], ["Ag", 3.745, 11.266, 15.83], ["Ag", 4.589, 0.622, 15.833], ["Ag", 5.157, 3.498, 15.913], ["Ag", 5.494, 6.444, 15.926], ["Ag", 5.878, 9.364, 15.897], ["Ag", 6.599, 12.222, 15.802], ["Ag", 6.714, 3.208, 13.536], ["Ag", 7.188, 6.088, 13.571], ["Ag", 7.694, 8.984, 13.543], ["Ag", 0.598, 11.897, 13.489], ["Ag", 1.215, 1.294, 13.491], ["Ag", 1.729, 4.165, 13.554], ["Ag", 2.199, 7.053, 13.569], ["Ag", 2.741, 9.95, 13.522], ["Ag", 3.39, 12.873, 13.479], ["Ag", 3.97, 2.252, 13.513], ["Ag", 4.459, 5.125, 13.566], ["Ag", 4.94, 8.018, 13.559], ["Ag", 5.525, 10.921, 13.503], ["Ag", 6.169, 0.331, 13.479], ["Ag", 6.114, 4.801, 11.192], ["Ag", 6.651, 7.684, 11.195], ["Ag", 7.223, 10.581, 11.176], ["Ag", 0.079, 13.49, 11.158], ["Ag", 0.616, 2.878, 11.175], ["Ag", 1.143, 5.761, 11.197], ["Ag", 1.69, 8.647, 11.189], ["Ag", 2.271, 11.55, 11.168], ["Ag", 2.836, 0.948, 11.16], ["Ag", 3.364, 3.84, 11.184], ["Ag", 3.896, 6.722, 11.198], ["Ag", 4.455, 9.612, 11.183], ["Ag", 5.038, 12.52, 11.161], ["Ag", 5.587, 1.915, 11.166], ["W", 6.73, 10.872, 18.31], ["W", 1.578, 11.782, 18.309], ["W", 4.14, 12.693, 18.31], ["W", 6.703, 0.092, 18.31], ["W", 1.551, 1.0, 18.313], ["W", 4.127, 1.903, 18.319], ["W", 6.705, 2.802, 18.323], ["W", 1.56, 3.698, 18.326], ["W", 4.136, 4.593, 18.328], ["W", 6.71, 5.486, 18.328], ["W", 1.563, 6.379, 18.327], ["W", 4.139, 7.273, 18.326], ["W", 6.716, 8.168, 18.324], ["W", 1.574, 9.065, 18.322], ["W", 4.153, 9.967, 18.316], ["W", 5.426, 11.79, 20.53], ["W", 0.279, 12.69, 20.529], ["W", 2.853, 0.078, 20.531], ["W", 5.427, 0.979, 20.535], ["W", 0.278, 1.879, 20.539], ["W", 2.851, 2.78, 20.543], ["W", 5.424, 3.681, 20.547], ["W", 0.276, 4.582, 20.549], ["W", 2.85, 5.483, 20.55], ["W", 5.425, 6.384, 20.55], ["W", 0.279, 7.285, 20.548], ["W", 2.853, 8.186, 20.545], ["W", 5.426, 9.088, 20.541], ["W", 0.278, 9.989, 20.537], ["W", 2.851, 10.889, 20.533], ["W", 4.138, 12.69, 22.79], ["W", 6.711, 0.077, 22.791], ["W", 1.563, 0.978, 22.792], ["W", 4.136, 1.878, 22.794], ["W", 6.709, 2.779, 22.796], ["W", 1.562, 3.68, 22.797], ["W", 4.136, 4.581, 22.798], ["W", 6.711, 5.483, 22.798], ["W", 1.565, 6.385, 22.798], ["W", 4.14, 7.286, 22.797], ["W", 6.714, 8.188, 22.796], ["W", 1.567, 9.089, 22.795], ["W", 4.141, 9.989, 22.793], ["W", 6.714, 10.89, 22.791], ["W", 1.566, 11.79, 22.79]]}, "run_times": ["r²SCAN relaxation of a bulk crystal, in our DFT code, 2 runs (1 atoms): 5 to 7 s each on 8 vCPUs (AMD EPYC).", "r²SCAN relaxation of the bulk crystals on their common plane lattice, in our DFT code (1 atoms): 46 s on 16 vCPUs (Intel Xeon 6975P-C).", "search for the stack's forms with the learned potentials PET-MAD-XS and PET-MAD, 2 runs (145 atoms): 661 to 689 s each on 16 vCPUs (AMD EPYC, Intel Xeon).", "r²SCAN relaxation of the stack, in our DFT code, 3 runs (145 to 146 atoms): 21 to 28 s each on one H100.", "r²SCAN single point of a strained bulk crystal, in our DFT code (1 atoms): 61 s on 16 vCPUs (AMD EPYC).", "r²SCAN relaxation of the stack, in our DFT code (144 atoms): 636 s on 32 vCPUs (Intel Xeon).", "r²SCAN single point, in our DFT code, 2 runs (145 atoms): 1,179 to 1,289 s each on 32 vCPUs (AMD EPYC).", "r²SCAN relaxation of one of the parted halves, in our DFT code, 2 runs (70 to 75 atoms): 123 to 125 s each on 16 vCPUs (Intel Xeon).", "r²SCAN single point, in our DFT code, 2 runs (70 to 75 atoms): 1,124 to 1,283 s each on 16 vCPUs (Intel Xeon).", "PBEsol relaxation of a bulk crystal, in our DFT code, 2 runs (1 atoms): 4 to 8 s each on 8 vCPUs (AMD EPYC).", "PBEsol single point, in our DFT code, 2 runs (70 to 75 atoms): 612 to 1,166 s each on 16 vCPUs (Intel Xeon).", "RPBE relaxation of a bulk crystal, in our DFT code, 2 runs (1 atoms): 5 to 7 s each on 8 vCPUs (AMD EPYC).", "RPBE single point, in our DFT code (70 atoms): 321 s on 16 vCPUs (AMD EPYC).", "RPBE single point, in our DFT code, in which at least one calculation stopped for want of memory: 969 s on 16 vCPUs (Intel Xeon).", "RPBE single point, in our DFT code, 2 runs (75 to 145 atoms): 671 to 2,536 s each on 32 vCPUs (Intel Xeon).", "PBEsol single point, in our DFT code (145 atoms): 775 s on 32 vCPUs (Intel Xeon).", "r²SCAN transmission in our DFT code, 2 runs (276 atoms): 2,880 to 3,579 s each on 32 vCPUs (AMD EPYC).", "PBEsol transmission in our DFT code (276 atoms): 3,503 s on 32 vCPUs (AMD EPYC 9755).", "LAK transmission in our DFT code, in which at least one calculation stopped for want of memory (276 atoms): 987 s on 32 vCPUs (Intel Xeon).", "LAK transmission in our DFT code (276 atoms): 5,897 s on 32 vCPUs (Intel Xeon).", "LAK transmission in our DFT code (276 atoms): 1,740 s on one H100.", "PBEsol+SOC transmission in our DFT code (276 atoms): 930 s on one H100."]}